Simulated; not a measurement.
{"step": "acac* + HCOOH* → Hacac* + HCOO*", "abbreviations": {"Hacac": "acetylacetone (enol), C5H8O2", "acac": "acetylacetonate, C5H7O2"}, "face": "Mo(111)", "about": "Part of a network of reactions for the thermal atomic layer deposition of Mo on itself. The slab was cut from the crystal at rev-vdW-DF2's lattice (a = 3.149 Å), and is 9.7 Å thick, with its lowest 50% of atoms held. In rev-vdW-DF2 its surface energy is 8% above that of the lowest face that was tried, (110). In rev-vdW-DF2's tests of this slab with Cl, CO and an adatom, a finer k-mesh than the energies' moved an energy of adsorption by up to 0.03 eV (1.5%), a wider cell (where the site was the same) by 0.010 eV (0.6%), and more held layers by 0.06 eV (3.7%), where the percentages are of those energies' mean size.", "method": "Plane-wave PAW DFT in our DFT code. rev-vdW-DF2 made the structures and vibrations, from starts that learned potentials proposed, and r²SCAN+rVV10, optB88-vdW and RPBE are single points on those structures. optB88-vdW is close kin to rev-vdW-DF2, so their agreement shows little, and RPBE has no dispersion, so it binds large fragments too weakly. A star marks what is adsorbed. Each fragment is alone in its cell on a clean face, where a film that grows is crowded and rough. Energies are electronic, with no zero-point energy unless they say so. The slab is Mo108, with its lowest 54 atoms held, in a cell of 1.55 nm² by 27.5 Å, with a dipole correction. Its k-mesh is 2×2 shifted for structures and 2×2 shifted for energies, which are extrapolated from a Gaussian smearing of 0.2 eV. Each energy had a search for lower electronic states. rev-vdW-DF2's also tested for a magnet, and the other methods have spin only where it found one. Wavenumbers are with the slab held still, so by the reduced mass the stretch of a bond to one of its atoms is too low, by up to about half where that atom is much the lighter. Reactants and products are each at their lowest found, and apart, from runs that aren't among those timed here. Atoms count as bonded within 1.22 times the sum of their covalent radii plus 0.1 Å, and hollows of different stacking aren't told apart.", "search": "The learned potential PET-MAD began 18 scans and 40 guesses with the bonds half made, and refined the lowest, which it also tried at 24 other places. Another learned potential climbed from 32 copies of the lowest tops. DFT tried 4 of the lowest paths, and a lower one may exist. Moves between sites and conformers are taken to be faster than the step. One calculator jumped between all these structures, which is the likely cause of any warning on its trajectory's energy.", "known_errors": ["Against 15 barriers of small molecules on Ru, Rh, Ir and NiAl, derived from measurements (three are those of functionals that match molecular beams, one of them RPBE), the mean absolute error was 0.41 eV (46% of the mean size) in rev-vdW-DF2, 0.50 (55%) in r²SCAN+rVV10, 0.35 (39%) in optB88-vdW and 0.16 (18%) in RPBE. On average rev-vdW-DF2 put the 7 from the gas 0.56 eV (77%) too low, the 5 splittings on the surface 0.29 eV (31%) too low and the 3 recombinations 0.28 eV (22%) too high. In rev-vdW-DF2, 29 differences between them of over 0.2 eV (0.87 on average) were 58% off, and 86% had the right sign. So rev-vdW-DF2 missed our pass mark (0.2 eV and 25%, with differences under 50% off and 85% right in sign). RPBE met it. Trends between faces are barely tested. No measured case had a halogen, a precursor or a large ligand, or was on Mo or a silicide.", "A random 162 steps were searched again on PET-MAD alone, about three times as hard and from another seed. In rev-vdW-DF2 its top was over 0.1 eV lower (about 14% of a typical barrier) in 24, and that much higher in 11. Only 10 of the lower ones were converged saddles that lead to the products, and those were at most 0.5 eV lower.", "As a test of the program alone, VASP made r²SCAN+rVV10 single points on the same structures for 1099 steps of smaller fragments without spin. Its barriers differed from our DFT code's by a mean 0.004 eV (0.6% of their mean size), and by at most 0.03."], "outcome": "The top is a saddle that was converged on DFT's forces, with a negative curvature along its mode. DFT relaxations from its two sides gave the structures before and after it. Those could stop at 0.05 eV/Å, so either may be a shelf and no true minimum.", "top_above_the_reactants_eV": {"rev-vdW-DF2": 0.77, "r²SCAN+rVV10": 0.78, "optB88-vdW": 0.75, "RPBE": 0.93, "range": "0.18 eV, 22% of their mean size (0.03 eV without RPBE)"}, "reaction_energy_eV": {"rev-vdW-DF2": 0.03, "r²SCAN+rVV10": -0.01, "optB88-vdW": 0.0, "RPBE": -0.01, "range": "0.04 eV, of values near zero (0.04 eV without RPBE)", "signs": "too near zero to tell"}, "rates": {"about": "By transition-state theory, at kT/h over the highest in free energy of the top and the two sides, with no tunnelling, diffusion or count of equivalent paths. Where two fragments meet, a constant is per site, and is to be multiplied by both coverages. The adsorbate's atoms vibrate harmonically on a rigid slab, with imaginary modes and those under 50 cm⁻¹ raised to that, which understates the entropy of what is loosely bound.", "°C": [200, 300, 400], "forward": {"rev-vdW-DF2_zero_point_change_to_the_top_eV": -0.09, "rev-vdW-DF2_prefactor_over_the_top_at_300_°C_per_s": "2.1e+12", "log10_rate_constant_per_s": {"rev-vdW-DF2": [5.1, 6.4, 7.2], "r²SCAN+rVV10": [5.0, 6.3, 7.2], "optB88-vdW": [5.3, 6.6, 7.4], "RPBE": [3.4, 4.9, 6.0], "range": [1.9, 1.7, 1.4], "range_without_RPBE": [0.3, 0.3, 0.2]}}, "backward": {"rev-vdW-DF2_zero_point_change_to_the_top_eV": -0.12, "rev-vdW-DF2_prefactor_over_the_top_at_300_°C_per_s": "2.4e+12", "log10_rate_constant_per_s": {"rev-vdW-DF2": [5.7, 6.9, 7.7], "r²SCAN+rVV10": [5.1, 6.4, 7.3], "optB88-vdW": [5.7, 6.9, 7.7], "RPBE": [3.5, 5.1, 6.2], "range": [2.2, 1.8, 1.5], "range_without_RPBE": [0.6, 0.5, 0.4]}}}, "in_rev-vdW-DF2": {"apart": {"acac*": "C to 2 Mo (×2); O to 2 Mo (×2); C to 1 Mo", "HCOOH*": "O to 1 Mo (×2); C to 2 Mo", "Hacac*": "C to 2 Mo (×2); O to 1 Mo (×2); C to 1 Mo", "HCOO*": "O to 2 Mo; O to 1 Mo"}, "along_the_path": {"before": {"eV_against_the_top_on_the_structures_mesh": -0.08, "parting_O18–H19_Å": 1.01, "forming_O14–H19_Å": 1.75, "bonded": "O to 2 Mo (×3); C to 2 Mo (×2); O to 1 Mo"}, "top": {"eV_against_the_top_on_the_structures_mesh": 0.0, "parting_O18–H19_Å": 1.16, "forming_O14–H19_Å": 1.3, "bonded": "O to 2 Mo (×3); C to 2 Mo (×2); O to 1 Mo"}, "after": {"eV_against_the_top_on_the_structures_mesh": -0.22, "parting_O18–H19_Å": 1.75, "forming_O14–H19_Å": 1.0, "bonded": "O to 2 Mo (×3); C to 2 Mo (×2); O to 1 Mo"}}, "at_the_top": {"bonds_to_the_slab_Å": {"O6–Mo(s)": [2.1, 2.23], "C9–Mo(s)": [2.33, 2.49], "O14–Mo(s)": [2.17, 2.26], "O15–Mo(s)": [2.09, 2.25], "C16–Mo(s)": [2.36, 2.38], "O18–Mo(s)": [2.16]}, "own_bonds_Å": {"C1–C5": 1.49, "C5–O6": 1.36, "C5–C7": 1.36, "C7–C9": 1.5, "C9–C10": 1.53, "C9–O14": 1.5, "O15–C16": 1.36, "C16–O18": 1.4, "O18–H19": 1.16}, "bader_charge_e": -2.44, "bader_charges_e": {"C1": 0.03, "C5": 0.51, "O6": -1.17, "C7": -0.05, "C9": 0.07, "C10": 0.01, "O14": -1.09, "O15": -1.14, "C16": 0.81, "O18": -1.12}, "work_function_eV": {"clean": 4.27, "with_it": 3.94}, "d_band_centre_of_the_bonded_atoms_when_clean_eV": -0.14, "largest_move_of_a_slab_atom_Å": 0.16, "wavenumbers_cm-1": "803i 79 101 117 135 140 160 185 194 220 240 257 268 299 324 339 376 414 435 480 505 548 562 580 623 752 759 826 886 914 975 996 1004 1035 1042 1102 1122 1147 1157 1264 1323 1336 1349 1380 1405 1410 1412 1562 1590 2734 2876 2944 2952 2966 2973 3042 3050", "structure_Å": "C1 0.00 0.00 3.05; H2 0.56 0.50 3.85; H3 -0.39 0.80 2.38; H4 -0.88 -0.51 3.47; C5 0.86 -0.94 2.29; O6 0.21 -1.70 1.36; C7 2.20 -1.09 2.45; H8 2.70 -0.51 3.23; C9 2.97 -2.14 1.71; C10 3.12 -3.42 2.53; H11 2.15 -3.91 2.70; H12 3.56 -3.19 3.52; H13 3.77 -4.15 2.00; O14 4.36 -1.67 1.38; O15 6.57 1.68 1.40; C16 5.24 1.80 1.63; H17 5.00 2.61 2.33; O18 4.47 0.68 1.98; H19 4.63 -0.44 1.73; Mo(s) -0.84 -1.51 -0.60; Mo(s) 1.45 -2.79 0.06; Mo(s) 3.55 -1.50 -0.62; Mo(s) 5.82 -2.77 0.05; Mo(s) 5.79 2.33 -0.60; Mo(s) 8.03 1.01 0.07; Mo(s) 3.51 1.18 0.10"}}, "notes": ["Whatever has over nine atoms other than H is in a wider cell than the rest. Each energy is taken against its own cell's clean slab."], "run_times": ["a search for a fragment's poses with the learned potential PET-MAD (122 atoms): 1,125 s on 16 vCPUs (AMD EPYC).", "a search for a step's saddles with the learned potential PET-MAD (127 atoms): 3,236 s on 16 vCPUs (AMD EPYC).", "rev-vdW-DF2 search for a saddle and its ends in our DFT code, with the learned potential PET-MAD choosing the steps, 2 runs (127 atoms): 2,487 to 3,349 s each on 16 vCPUs (Intel Xeon).", "rev-vdW-DF2 relaxation of a slab in our DFT code (108 atoms): 110 s on 16 vCPUs (AMD EPYC).", "rev-vdW-DF2 single point on a slab in our DFT code, with a search for lower electronic states, 3 runs (108 to 127 atoms): 54 to 814 s each on 16 vCPUs (AMD EPYC).", "r²SCAN+rVV10 single point on a slab in our DFT code, with a search for lower electronic states, 2 runs (108 to 127 atoms): 330 to 372 s each on 16 vCPUs (AMD EPYC, Intel Xeon).", "optB88-vdW single point on a slab in our DFT code, with a search for lower electronic states, 2 runs (108 to 127 atoms): 64 to 106 s each on 16 vCPUs (AMD EPYC, Intel Xeon).", "RPBE single point on a slab in our DFT code, with a search for lower electronic states, 2 runs (108 to 127 atoms): 70 s each on 16 vCPUs (AMD EPYC).", "searches for saddles and their ends with a learned potential, and not DFT (127 atoms): 29 s on one shared H100.", "rev-vdW-DF2 force constants of an adsorbate by finite differences in our DFT code, 4 runs (127 atoms): 1,119 to 2,336 s each on 16 vCPUs (AMD EPYC, Intel Xeon)."]}